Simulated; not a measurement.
{"formula": "Nb2Te3", "space_group": "P2_1/m", "property": "orbital make-up of the electronic states", "method": {"name": "r²SCAN, with Löwdin's projections of the states", "program": "our DFT code", "known_error": "In our tests on 61 crystals, our DFT code and VASP agreed within 0.05 eV on a centre and 1 point on a share nine times in ten, but another choice of orbitals often changes a share by 10 to 60% of itself, and typically moves a centre by 0.1 eV, or by 0.3 for an early metal's d and 0.7 for a metal's p."}, "notes": ["Our DFT code projects the states on free atoms' orbitals, made orthogonal by Löwdin's method, and our own script averages over energy, so counts and shares are approximate.", "A shell's centre is the mean energy of the middle 80% of its filled states, over all its element's atoms, and its marks are the means around their 10% and 90% points. Its count includes its share of the bonds, so a formally empty shell has one too.", "Energies are from the Fermi level, and states are counted down to −17 eV. A shell may have gaps between its marks, so its centre is a mean and needn't be a level. Weight in a distant band can pull a mark far out, and the centre too.", "Densities of states are of both spins, and are converged to about 5%, except beside narrow peaks and in dips. Those at the Fermi level are averaged over about 0.1 eV, so beside a steep edge they take in its tail.", "The rest of the states lies in shells that aren't named, such as most elements' outer s, or in no orbital, as between the atoms. Most metals' empty p shells aren't projected on, so their neighbours' counts and shares take in part of that weight.", "These states are calculated without spin–orbit coupling, which would split Te 5p."], "values": {"filled_shells": {"Nb 4d": {"electrons_per_atom": 4.4, "centre_eV": -2.32, "lower_mark_eV": -6.5, "upper_mark_eV": -0.4}, "Te 5s": {"electrons_per_atom": 1.7, "centre_eV": -11.69, "lower_mark_eV": -12.5, "upper_mark_eV": -8.1}, "Te 5p": {"electrons_per_atom": 4.2, "centre_eV": -3.42, "lower_mark_eV": -5.3, "upper_mark_eV": -1.5}}, "states_at_the_fermi_level_per_eV_per_atom": 0.42, "mean_states_per_eV_per_atom_in_ranges_from_the_fermi_level": {"−1.5 to 0 eV": 0.61, "−0.3 to 0 eV": 0.48, "0 to 0.3 eV": 0.46, "0 to 1.5 eV": 0.56}, "shares_at_the_fermi_level_percent": {"Nb 4d": 78, "Te 5p": 19, "Te 5s": 1, "the rest": 3}, "states_at_the_fermi_level_per_eV_per_atom_of_its_element": {"Nb 4d": 0.82, "Te 5s": 0.008, "Te 5p": 0.13}}, "structure": {"cell": {"a": 7.167, "b": 3.686, "c": 9.93, "beta": 105.69}, "sites": [["Nb", "2e", 0.1144, 0.25, 0.1332], ["Nb", "2e", 0.3287, 0.25, 0.4975], ["Te", "2e", 0.5241, 0.25, 0.2948], ["Te", "2e", 0.7283, 0.25, 0.0127], ["Te", "2e", 0.9668, 0.25, 0.6591]], "relaxed_in": "r²SCAN", "starting_structure": "a calculated one from the Alexandria database"}, "ground_state": {"method": "r²SCAN", "program": "our DFT code", "energy_above_hull_meV_per_atom": 32, "magnetic_order": "none"}, "notes_on_the_results": {"notes": ["Within 1.5 eV of the Fermi level the density of states, per eV and atom and averaged over about 0.1 eV, is highest (1.00) at −0.70 eV. It stays above half of that from −0.93 to −0.33 eV. Within 1.5 eV of the Fermi level it is lowest (0.34) at +0.55 eV."]}, "run_times": {"this_property": ["Our DFT code, r²SCAN single point with density of states (10 atoms, 200 k-points, 1,260-point k-mesh for the density of states): 50 s on 16 vCPUs (AMD EPYC)."]}}